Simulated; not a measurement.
{"formula": "Hf3Nb3Al2", "space_group": "Pmmm", "property": "plasma frequency and Fermi velocity", "method": {"name": "r²SCAN", "program": "The DFT code and BoltzTraP2 26.3.1", "known_error": "In our tests on 28 metals, its plasma frequencies missed the measured ones by 13% in the median and were mostly too high, most of all in the magnets Fe and FeSn, at 1.7 and 2.6 times the measured."}, "notes": ["BoltzTraP2 interpolated the bands from 1507 irreducible k-points. The sums over the Fermi surface are at 300 K, without spin–orbit coupling. The plasma frequency is Drude's, unscreened. All electrons are taken to have one mean free path λ, which isn't calculated. Correlations that make electrons heavier are left out."], "structure": {"cell": {"a": 4.344, "b": 4.614, "c": 7.498}, "sites": [["Hf", "1a", 0, 0, 0], ["Hf", "1c", 0, 0, 0.5], ["Hf", "1f", 0.5, 0.5, 0], ["Nb", "1h", 0.5, 0.5, 0.5], ["Nb", "2r", 0, 0.5, 0.257], ["Al", "2s", 0.5, 0, 0.254]], "relaxed_in": "r²SCAN", "starting_structure": "a calculated one from the Alexandria database"}, "values": {"plasma_frequency_eV": 3.44, "rms_fermi_velocity_1e5_m_per_s": 2.95, "resistivity_times_mean_free_path_1e-16_ohm_m2": 14.1, "lowest_plasma_frequency_eV": 2.92, "highest_plasma_frequency_eV": 3.99, "resistivity_times_mean_free_path_along_best_axis_1e-16_ohm_m2": 10.2, "resistivity_times_mean_free_path_along_worst_axis_1e-16_ohm_m2": 19.5}, "ground_state": {"method": "r²SCAN", "program": "dft", "energy_above_hull_meV_per_atom": 52, "magnetic_order": "none"}, "notes_on_the_results": {"notes": ["The plasma frequency is 3.99 eV along c, 3.33 along a and 2.92 along b, with a root mean square of 3.44. On their own k-mesh, these sums have 0.98 states per eV and atom at the Fermi level.", "The resistivity times λ is 10.2 × 10⁻¹⁶ Ω m² along c, 15.7 along a and 19.5 along b, with a harmonic mean of 14.1."]}, "run_times": {"this_property": ["r²SCAN single point with band energies (8 atoms, 288 k-points, bands at 96 k-points): 20 s on 4 vCPUs (AMD EPYC).", "r²SCAN single point with band energies, 6 runs (8 atoms, 288 k-points): from 9 s (bands at 234 k-points) to 16 s (bands at 1,507 k-points) on 16 vCPUs (AMD EPYC), summing to 79 s.", "BoltzTraP2, band interpolation and Boltzmann transport, 4 runs (8 atoms, 6 bands): from 3 s (96 irreducible k-points) to 13 s (1,507 irreducible k-points) on 4 vCPUs (AMD EPYC), summing to 26 s.", "Together these used 24 vCPU-minutes."]}}